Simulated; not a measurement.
{"formula": "PbIBr", "space_group": "Pnma", "property": "large polarons", "method": {"name": "r²SCAN+rVV10, by Fröhlich's model and Feynman's solution of it, from the band masses, the Born charges and the vibrations at Γ, with the response to a field in r²SCAN", "program": "dft", "known_error": "In our tests on six simple semiconductors and halides, the electrons' coupling lay within 20% of the value that follows from measurements in five (listed by Devreese, arXiv:cond-mat/0004497) and was half of it in CuCl (whose measured phonon we took from memory), and holes, edges of d or f bands and compounds of Pb, Bi or Po weren't tested."}, "notes": ["Spin–orbit coupling is left out. Where an edge is made of the levels of Pb or I or Br, other than s levels, it can change that carrier's mass severalfold, and the other values change with the mass.", "Masses are in electron masses, at the polar phonons' energy from each band edge, and α is the Fröhlich coupling. The model leaves out short-range forces, which can trap a carrier whatever its α.", "Here k is in the reciprocal vectors of the cell that is given.", "The remaining notes are on the crystal's structure and ground state.", "Without spin–orbit coupling, the gap in r²SCAN+rVV10 of a halide of Tl or Pb is typically about 10% too narrow.", "With spin–orbit coupling a gap in r²SCAN+rVV10 is usually too narrow, so it needn't be nearer the real one than the gap without."], "caution": "Some of these results are doubtful; see the notes after them.", "structure": {"cell": {"a": 8.664, "b": 4.443, "c": 10.485}, "sites": [["Pb", "4c", 0.1639, 0.25, 0.1546], ["I", "4c", 0.0004, 0.25, 0.6708], ["Br", "4c", 0.3428, 0.25, 0.4464]], "relaxed_in": "r²SCAN+rVV10", "starting_structure": "a calculated one from the Materials Project"}, "values": {"electron_frohlich_coupling": null, "electron_polaron_binding_meV": null, "electron_polaron_mass_m_e": null, "hole_frohlich_coupling": 3.3, "hole_polaron_binding_meV": 48, "hole_polaron_mass_m_e": 1.4, "mean_longitudinal_polar_phonon_meV": 14}, "ground_state": {"method": "r²SCAN+rVV10", "program": "dft", "energy_above_hull_meV_per_atom": 0, "magnetic_order": "none"}, "notes_on_the_results": {"notes": ["ε∞ is 6.44 and ε₀ is 38.3, and 1/ε∞ − 1/ε₀, as a mean over directions, is 0.128. The longitudinal polar modes that screen most lie between 9 and 18 meV.", "Electrons, at a point near k = (0.11, 0, 0.37): the conductivity mass is 0.49, and α uses ⟨√m⟩² = 0.59. Summed over the polar modes, α is 3.12, and with a mean phonon of 14 meV the length √(ħ/2mω) is 21.7 Å. The polaron is bound by 44.7 meV, and its mass is 1.2. With the band's anisotropy, the coupling is taken to add to the polaron's mass as α = 3.84 would in a round band. By direction and band, the masses run from about 0.24 to 1.9 or more, so one mass stands for them only roughly. None of these numbers for the electrons counts as a value, since in r²SCAN+rVV10 another valley at a point near k = (0.33, 0.26, 0), or a flat stretch of the band, lies within 0.05 eV of their edge, and the model leaves that out.", "Holes, at the zone-boundary point k = (0, 0.5, 0.5): the conductivity mass is 0.65, and α uses ⟨√m⟩² = 0.66, over 2 bands. Summed over the polar modes, α is 3.30, and with a mean phonon of 14 meV the length √(ħ/2mω) is 20.3 Å. The polaron is bound by 47.9 meV, and its mass is 1.4. The bands' mixing, which is left out, would make the polaron heavier. Another valley at a point near k = (0, 0, 0.5), 0.14 eV further from the gap, is left out."]}, "run_times": {"this_property": ["r²SCAN+rVV10 finite-difference Γ-point phonons with their ground state (12 atoms, 40 k-points): 65 s on 16 vCPUs (Intel Xeon).", "r²SCAN DFPT permittivity and Born charges with their ground state (12 atoms, 40 k-points, further k-points of its own for the field's response): 29 s on 4 vCPUs (AMD EPYC 9R05).", "r²SCAN+rVV10 single point with band energies, 2 runs (12 atoms, 45 k-points): 11 s (bands at 56 k-points) and 15 s (bands at 197 k-points) on 16 vCPUs (AMD EPYC).", "r²SCAN+rVV10 single point with band energies, 6 runs (12 atoms, 45 k-points): from 11 s (bands at 1 k-point) to 18 s (bands at 16 k-points) on 4 vCPUs (AMD EPYC), summing to 97 s.", "Together these used 33 vCPU-minutes."]}}